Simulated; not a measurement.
{"material": "amorphous Sr₀.₇Ti₀.₃O₁.₃ on Si", "family": "amorphous insulators on silicon, germanium and other cubic channels", "design": {"channel": "Si", "host": "Sr", "guest": "Ti", "share": 0.3, "nitrogen": 0}, "what": "one cell of amorphous Sr₀.₇Ti₀.₃O₁.₃", "formula": "Sr31Ti13O57", "method": "Quenched from the melt with the learned potential PET-MAD, which also gave the vibrations, and relaxed with its cell in r²SCAN (our DFT code). The gap with vibrations is from one snapshot, so its difference from the gap at rest is noisy. A gap is at Γ. It passes over one filled level for every 20 anions, and up to as many empty ones that are spread over fewer than ten atoms. The optical permittivity is from r²SCAN in VASP.", "check_against_measurements": {"summary": "This method failed its check, against internal photoemission from one group on 12 channels and photoemission from seven groups on silicon. Between channels, a change in the insulator's conduction edge over the channel's valence edge was 0.68 eV off (root mean square), where 0.5 was allowed and predicting no change gives 0.70. A change of insulator was 0.69 eV off for electrons, against 0.64, and 0.87 for holes, against 0.92. Without silica, both were about twice as far off as predicting no change. Against internal photoemission, the conduction edges of insulators other than silica lay 0.5 eV too low on silicon, on average, and 0.5 eV too high on germanium. Barriers for holes were 0.7 eV too high on average, and Al₂O₃'s and HfO₂'s on silicon 0.9 to 2.3 eV too high. Nine of the alloy channels weren't compared, SiGe among them. The channel's gap, which the barrier for electrons subtracts, is unchecked, as are the density, the permittivity and the bonds.", "properties": {}}, "caveats": ["By our own rule, a cell is partly crystallised if its cations' strongest Bragg peak is over half a perfect crystal's. Glassy ones have 0.15 to 0.4 of it, and some lie between.", "The hybrid's gaps of these glasses can miss those of real films by about 2 eV either way. Silica's is 9.9 eV against a measured 8.9 (Afanas'ev and Stesmans, 2000)."], "quench_ps": 13.8, "partly_crystallised": false, "density_g_cm3": 3.992, "optical_permittivity_zz": 3.248, "gap_ev": {"r2scan": 3.362, "hse06": 4.331, "dielectric_dependent_pbe0": 5.558, "dielectric_dependent_pbe0_with_vibrations": 5.267}, "cations": {"Sr": {"anions_around": 5.806, "median_bond_angstrom": 2.552}, "Ti": {"anions_around": 4.154, "median_bond_angstrom": 1.828}}, "largest_force_left_ev_angstrom": 0.038, "structure_from_learned_potential": {"lattice_angstrom": [[12.12, 0.0, 0.0], [0.0, 12.12, 0.0], [0.0, 0.0, 12.12]], "sites_fractional": [["Sr", 0.3938, 0.2855, 0.7214], ["Sr", 0.9464, 0.2239, 0.3561], ["O", 0.3518, 0.1234, 0.3941], ["Ti", 0.7809, 0.8789, 0.9966], ["Sr", 0.502, 0.5326, 0.0086], ["O", 0.0104, 0.6536, 0.6112], ["O", 0.996, 0.4352, 0.2905], ["Sr", 0.0214, 0.6453, 0.0182], ["O", 0.3578, 0.3154, 0.5144], ["O", 0.4968, 0.9579, 0.8156], ["Sr", 0.3213, 0.5106, 0.5476], ["O", 0.793, 0.1459, 0.5791], ["O", 0.6735, 0.3659, 0.528], ["Ti", 0.5036, 0.9907, 0.6677], ["Sr", 0.2051, 0.42, 0.923], ["Sr", 0.9705, 0.8928, 0.2515], ["Ti", 0.6442, 0.2898, 0.9604], ["Ti", 0.4208, 0.0334, 0.2987], ["O", 0.1076, 0.468, 0.0924], ["O", 0.5476, 0.6627, 0.808], ["Sr", 0.7654, 0.6292, 0.1513], ["O", 0.8795, 0.4859, 0.0799], ["O", 0.2956, 0.2204, 0.9028], ["O", 0.5331, 0.1349, 0.6475], ["O", 0.7467, 0.5455, 0.3475], ["Ti", 0.1773, 0.1609, 0.8286], ["O", 0.3728, 0.9486, 0.6099], ["O", 0.1504, 0.768, 0.1233], ["Sr", 0.7157, 0.7822, 0.7101], ["O", 0.6111, 0.9087, 0.6002], ["Sr", 0.5223, 0.8082, 0.9608], ["Sr", 0.2804, 0.8761, 0.7747], ["O", 0.7775, 0.2175, 0.9608], ["Sr", 0.6065, 0.8505, 0.2523], ["Sr", 0.7137, 0.132, 0.1876], ["O", 0.1205, 0.2031, 0.4648], ["O", 0.8877, 0.8629, 0.6051], ["O", 0.4099, 0.884, 0.3203], ["O", 0.1113, 0.7923, 0.8953], ["Sr", 0.4257, 0.2964, 0.2056], ["Sr", 0.2196, 0.7968, 0.3063], ["O", 0.0294, 0.7514, 0.4044], ["O", 0.8683, 0.7948, 0.09], ["O", 0.5478, 0.3957, 0.3373], ["Sr", 0.2058, 0.032, 0.5181], ["Ti", 0.1701, 0.8731, 0.0167], ["O", 0.8457, 0.9784, 0.8974], ["O", 0.2149, 0.1731, 0.6871], ["O", 0.3755, 0.0881, 0.166], ["Ti", 0.7984, 0.2931, 0.5871], ["Sr", 0.477, 0.5841, 0.2814], ["O", 0.7727, 0.7872, 0.3622], ["Sr", 0.6593, 0.4904, 0.717], ["Sr", 0.1422, 0.6269, 0.7523], ["O", 0.3394, 0.6904, 0.6751], ["O", 0.5738, 0.6837, 0.1285], ["Sr", 0.1752, 0.1164, 0.2119], ["O", 0.2294, 0.4459, 0.7179], ["O", 0.0883, 0.9863, 0.0801], ["Sr", 0.2099, 0.5002, 0.2574], ["O", 0.3189, 0.6382, 0.3856], ["O", 0.8535, 0.0452, 0.302], ["O", 0.3163, 0.8954, 0.981], ["O", 0.1654, 0.4276, 0.4606], ["O", 0.7884, 0.3258, 0.7305], ["O", 0.7335, 0.6354, 0.5794], ["O", 0.6623, 0.9404, 0.0716], ["Sr", 0.9784, 0.5362, 0.4539], ["Sr", 0.4216, 0.7831, 0.5045], ["Sr", 0.8896, 0.3933, 0.8949], ["Ti", 0.7129, 0.6715, 0.436], ["O", 0.1422, 0.0188, 0.854], ["O", 0.6624, 0.4359, 0.9248], ["O", 0.9884, 0.2485, 0.1453], ["Ti", 0.9863, 0.402, 0.1496], ["O", 0.5741, 0.2521, 0.0861], ["O", 0.241, 0.3028, 0.2792], ["O", 0.7207, 0.7798, 0.9092], ["O", 0.1419, 0.9729, 0.3368], ["O", 0.0558, 0.25, 0.8541], ["Sr", 0.0896, 0.3299, 0.6441], ["Sr", 0.5241, 0.2147, 0.4689], ["Sr", 0.7736, 0.974, 0.4726], ["Ti", 0.2324, 0.294, 0.4278], ["O", 0.7548, 0.2896, 0.3178], ["O", 0.3813, 0.4745, 0.1486], ["O", 0.0311, 0.5219, 0.8666], ["O", 0.4686, 0.4768, 0.6955], ["O", 0.3435, 0.5788, 0.8948], ["O", 0.919, 0.3536, 0.5274], ["Sr", 0.7156, 0.1233, 0.7775], ["Sr", 0.9953, 0.9102, 0.7792], ["O", 0.5695, 0.0614, 0.3188], ["Sr", 0.9639, 0.1206, 0.9922], ["Ti", 0.4176, 0.5996, 0.7677], ["Sr", 0.4354, 0.0912, 0.9726], ["Ti", 0.6882, 0.4027, 0.3773], ["O", 0.1244, 0.8617, 0.6227], ["Ti", 0.0123, 0.7873, 0.5499], ["O", 0.5599, 0.2222, 0.8588], ["O", 0.5723, 0.7011, 0.4109]]}, "structure_after_r2scan": {"lattice_angstrom": [[12.127, 0.148, 0.106], [0.148, 11.942, 0.224], [0.106, 0.224, 12.217]], "sites_fractional": [["Sr", 0.3887, 0.2867, 0.7212], ["Sr", 0.9519, 0.2178, 0.3585], ["O", 0.3522, 0.1263, 0.3926], ["Ti", 0.7763, 0.8789, 0.9941], ["Sr", 0.5063, 0.5191, 0.0172], ["O", 0.0101, 0.6434, 0.6082], ["O", 0.9929, 0.4373, 0.2854], ["Sr", 0.0211, 0.6435, 0.0181], ["O", 0.353, 0.3198, 0.5103], ["O", 0.4963, 0.9522, 0.8131], ["Sr", 0.3137, 0.516, 0.5476], ["O", 0.7991, 0.1351, 0.5865], ["O", 0.6738, 0.3587, 0.5305], ["Ti", 0.5029, 0.9902, 0.667], ["Sr", 0.2021, 0.4149, 0.9192], ["Sr", 0.9664, 0.8937, 0.2537], ["Ti", 0.6474, 0.2969, 0.9599], ["Ti", 0.4249, 0.0398, 0.2975], ["O", 0.1111, 0.4644, 0.09], ["O", 0.55, 0.6605, 0.8006], ["Sr", 0.7667, 0.6208, 0.1508], ["O", 0.8823, 0.4796, 0.0754], ["O", 0.2909, 0.212, 0.9018], ["O", 0.5326, 0.1374, 0.6512], ["O", 0.7499, 0.547, 0.3495], ["Ti", 0.1738, 0.158, 0.8283], ["O", 0.3725, 0.9521, 0.611], ["O", 0.1546, 0.7554, 0.1264], ["Sr", 0.7148, 0.7753, 0.7089], ["O", 0.6085, 0.9063, 0.5968], ["Sr", 0.5258, 0.7976, 0.9576], ["Sr", 0.2798, 0.8756, 0.7759], ["O", 0.7774, 0.2167, 0.9742], ["Sr", 0.6102, 0.8534, 0.2456], ["Sr", 0.7183, 0.1519, 0.1898], ["O", 0.1191, 0.2098, 0.4742], ["O", 0.8874, 0.8583, 0.6064], ["O", 0.4123, 0.8891, 0.3202], ["O", 0.1135, 0.7893, 0.8985], ["Sr", 0.4254, 0.3007, 0.2135], ["Sr", 0.22, 0.8062, 0.3056], ["O", 0.0308, 0.7542, 0.4053], ["O", 0.8609, 0.7967, 0.0944], ["O", 0.5519, 0.3964, 0.3406], ["Sr", 0.2042, 0.0329, 0.5166], ["Ti", 0.1712, 0.8651, 0.0186], ["O", 0.8463, 0.9819, 0.8996], ["O", 0.2142, 0.1697, 0.6882], ["O", 0.3809, 0.0966, 0.1637], ["Ti", 0.8006, 0.2843, 0.5894], ["Sr", 0.4761, 0.589, 0.2848], ["O", 0.7743, 0.7924, 0.3619], ["Sr", 0.6593, 0.484, 0.7069], ["Sr", 0.1415, 0.6287, 0.748], ["O", 0.3372, 0.6912, 0.68], ["O", 0.5775, 0.6791, 0.1275], ["Sr", 0.1766, 0.1213, 0.2029], ["O", 0.2258, 0.4409, 0.7171], ["O", 0.0915, 0.9794, 0.0846], ["Sr", 0.2055, 0.5127, 0.2512], ["O", 0.3199, 0.649, 0.3901], ["O", 0.8495, 0.0488, 0.3008], ["O", 0.3168, 0.8893, 0.9814], ["O", 0.1605, 0.4367, 0.4568], ["O", 0.7918, 0.3156, 0.7315], ["O", 0.7344, 0.6335, 0.5761], ["O", 0.6507, 0.939, 0.0591], ["Sr", 0.9722, 0.5364, 0.4482], ["Sr", 0.4237, 0.7857, 0.5066], ["Sr", 0.8888, 0.3973, 0.8913], ["Ti", 0.7134, 0.674, 0.434], ["O", 0.1337, 0.0156, 0.8564], ["O", 0.6712, 0.4393, 0.9082], ["O", 0.9966, 0.2414, 0.1472], ["Ti", 0.9907, 0.3973, 0.1482], ["O", 0.5802, 0.3034, 0.0912], ["O", 0.235, 0.3075, 0.2787], ["O", 0.7264, 0.7783, 0.9061], ["O", 0.1336, 0.9845, 0.3383], ["O", 0.0535, 0.2517, 0.8538], ["Sr", 0.0857, 0.3315, 0.6432], ["Sr", 0.5196, 0.2169, 0.4706], ["Sr", 0.7706, 0.9739, 0.473], ["Ti", 0.2279, 0.3007, 0.4267], ["O", 0.7627, 0.2926, 0.3206], ["O", 0.3797, 0.4831, 0.1602], ["O", 0.0315, 0.5261, 0.8681], ["O", 0.4681, 0.4764, 0.6872], ["O", 0.3532, 0.5594, 0.8949], ["O", 0.917, 0.3496, 0.5248], ["Sr", 0.7134, 0.1191, 0.7866], ["Sr", 0.9921, 0.9086, 0.7783], ["O", 0.5715, 0.0702, 0.315], ["Sr", 0.9652, 0.1165, 0.9939], ["Ti", 0.4216, 0.5956, 0.7671], ["Sr", 0.433, 0.0801, 0.9707], ["Ti", 0.691, 0.4028, 0.3816], ["O", 0.1226, 0.8524, 0.6259], ["Ti", 0.0124, 0.7828, 0.5508], ["O", 0.5589, 0.2197, 0.8724], ["O", 0.5731, 0.7055, 0.4068]]}, "run_times": ["r²SCAN and HSE06 on the channel's crystal in our DFT code (8 atoms): 26 s on 16 vCPUs (Intel Xeon).", "melt, quench and vibrations of the glass with PET-MAD, 6 runs (101 atoms): 1,499 to 1,997 s each on 4 vCPUs (AMD EPYC).", "r²SCAN relaxation of the glass in our DFT code, 6 runs (101 atoms): 167 to 757 s each on 16 vCPUs (AMD EPYC, Intel Xeon).", "levels of the glass in our DFT code, once with HSE06 and twice with dielectric-dependent PBE0, 6 runs (101 atoms): 287 to 1,269 s each on 16 vCPUs (AMD EPYC, Intel Xeon).", "melt and quench of the insulator on the channel with PET-MAD, 10 runs (219 atoms): 467 to 1,057 s each on 16 vCPUs (AMD EPYC, Intel Xeon).", "r²SCAN relaxation of the stack in our DFT code, 10 runs (219 atoms): 184 to 561 s each on 16 vCPUs (AMD EPYC, Intel Xeon)."]}